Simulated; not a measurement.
{"fragment": "N", "formula": "N", "face": "CoSi₂(111)", "about": "Part of a network of reactions for the thermal atomic layer deposition of CoSi2 on itself. The slab was cut from the crystal at rev-vdW-DF2's lattice (a = 5.349 Å), and is 10.7 Å thick, with its lowest 50% of atoms held and Si outermost. In rev-vdW-DF2 it had the lowest surface energy of 18 endings of 9 low-index faces that aren't polar, each in its smallest cell, at chemical potentials midway between those of the film's equilibria with its two neighbouring solids. In rev-vdW-DF2's tests of this slab with Cl, CO and an adatom, a finer k-mesh than the energies' moved an energy of adsorption by up to 0.02 eV (1.6%), a wider cell (where the site was the same) by 0.01 eV (1.2%), and more held layers by 0.09 eV (7.5%), where the percentages are of those energies' mean size.", "method": "Plane-wave PAW DFT. rev-vdW-DF2 made the structures and vibrations, from starts that learned potentials proposed, and r²SCAN+rVV10, optB88-vdW and RPBE are single points on those structures. optB88-vdW is close kin to rev-vdW-DF2, so their agreement shows little, and RPBE has no dispersion, so it binds large fragments too weakly. A star marks what is adsorbed. Each fragment is alone in its cell on a clean face, where a film that grows is crowded and rough. Energies are electronic, with no zero-point energy unless they say so. The slab is Co36Si72, with its lowest 54 atoms held, in a cell of 1.12 nm² by 25 Å, with a dipole correction. Its k-mesh is 2×2 shifted for structures and 3×3 shifted for energies, which are extrapolated from a Gaussian smearing of 0.2 eV. Each energy had a search for lower electronic states. rev-vdW-DF2's also tested for a magnet, and the other methods have spin only where it found one. Free molecules and solids were relaxed in rev-vdW-DF2 too, in cells and meshes of their own, and each method has one cutoff for them and the slab. Atoms count as bonded within 1.22 times the sum of their covalent radii plus 0.1 Å, and hollows of different stacking aren't told apart. Wavenumbers are with the slab held still, so by the reduced mass the stretch of a bond to one of its atoms is too low, by up to about half where that atom is much the lighter.", "search": "The learned potential PET-MAD relaxed 32 starts, which were made by docking it at random sites. Another learned potential relaxed 48 more starts. DFT relaxed 5 of the proposed structures.", "known_errors": ["Against 9 binding energies of H, O and small molecules on Ru, Rh and Ir, derived from measurements, the mean absolute error was 0.33 eV (29% of the mean size) in rev-vdW-DF2, 0.49 (43%) in r²SCAN+rVV10, 0.33 (29%) in optB88-vdW and 0.29 (25%) in RPBE. In rev-vdW-DF2, all of them were too strong. RPBE's error is mostly that of NH₃ and two alkanes, which it binds too weakly or not at all. In rev-vdW-DF2, 7 differences between them of over 0.2 eV (0.61 on average) were 25% off, and 100% had the right sign. So rev-vdW-DF2 missed our pass mark (0.2 eV and 25%, with differences under 50% off and 85% right in sign). Trends between faces are barely tested. No measured case had a halogen, a precursor or a large ligand, or was on Mo or a compound.", "A random 75 early fragments were searched again, about three times as hard and from another seed. In rev-vdW-DF2 that found a state over 0.1 eV lower (3% of a mean formation energy) in 6 of them, by at most 0.8 eV. The larger ones among them had had about 50 to 65 starts on PET-MAD, where later ones have 112."], "formation_energy_eV": {"reaction": "NH3(g) → N* + 1.5 H2(g)", "rev-vdW-DF2": 1.24, "r²SCAN+rVV10": 1.27, "optB88-vdW": 1.15, "RPBE": 1.77, "range": "0.62 eV, 46% of their mean size (0.12 eV without RPBE)", "signs": "agree"}, "in_rev-vdW-DF2": {"bonded": "N to 2 Co and 2 Si", "bonds_to_the_slab_Å": {"N1–Si(s)": [1.71, 1.81], "N1–Co(s)": [1.86, 1.97]}, "bader_charge_e": -1.86, "work_function_eV": {"clean": 5.15, "with_it": 4.97}, "d_band_centre_of_the_bonded_atoms_when_clean_eV": -1.26, "largest_move_of_a_slab_atom_Å": 0.81, "wavenumbers_cm-1": "266 530 765", "poses_and_their_eV_above_it_on_the_structures_mesh": [["N to 2 Co and 2 Si", 0.0], ["N to 1 Co and 2 Si", 0.33], ["N to 1 Co and 1 Si", 0.62]], "structure_Å": "N1 0.00 0.00 -0.16; Si(s) -1.15 -0.55 -1.45; Co(s) 0.85 -1.59 -0.63; Co(s) -1.00 1.65 -0.57; Si(s) 1.03 1.21 0.49"}, "notes_on_the_results": {"doubts": ["It moves an atom of the slab by 0.81 Å, so it doesn't simply lie on the face as that was cut."]}, "run_times": ["a search for a fragment's poses with the learned potential PET-MAD (109 atoms): 105 s on 16 vCPUs (AMD EPYC).", "relaxations with a learned potential, and not DFT (109 atoms): 5 s on one shared H100.", "rev-vdW-DF2 relaxation of a slab, 6 runs (108 to 109 atoms): 32 to 132 s each on 16 vCPUs (AMD EPYC).", "rev-vdW-DF2 single point on a slab, with a search for lower electronic states, 3 runs (108 to 109 atoms): 21 to 414 s each on 16 vCPUs (AMD EPYC).", "r²SCAN+rVV10 single point on a slab, with a search for lower electronic states, 2 runs (108 to 109 atoms): 135 to 197 s each on 16 vCPUs (AMD EPYC).", "optB88-vdW single point on a slab, with a search for lower electronic states, 2 runs (108 to 109 atoms): 38 to 73 s each on 16 vCPUs (AMD EPYC).", "RPBE single point on a slab, with a search for lower electronic states, 2 runs (108 to 109 atoms): 31 to 93 s each on 16 vCPUs (AMD EPYC, Intel Xeon).", "rev-vdW-DF2 force constants of an adsorbate by finite differences in the DFT code (109 atoms): 194 s on 16 vCPUs (Intel Xeon)."]}